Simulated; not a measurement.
{"formula": "NaN3", "space_group": "C2/m", "property": "spin–orbit splittings at the band edges", "method": {"name": "r²SCAN with spin–orbit coupling", "program": "dft", "known_error": "In our tests on 11 semiconductors with no atom heavier than tellurium, r²SCAN's split-off energies were typically 5% under the measured ones (in Carrier and Wei, arXiv:cond-mat/0403409), while its gaps are usually too narrow, and its spin splittings have had only one test against measurement (Sakano et al., arXiv:1205.3005)."}, "notes": ["The bands, and so the gap, were made self-consistent with spin–orbit coupling, with no atom moved.", "The crystal has an inversion, which with time reversal keeps every level twofold, so no band's spins are split.", "Coordinates of k are in the reciprocal axes of the conventional cell.", "The remaining notes are on the crystal's structure and ground state.", "r²SCAN makes azides too stable beside N₂. So an azide can seem stable though the real one would release energy by giving off N₂.", "The gap in r²SCAN is typically 20 to 30% too narrow, by our tests."], "values": {"r²SCAN_gap_without_the_coupling_eV": 4.49, "r²SCAN_gap_with_the_coupling_eV": 4.49, "valence_top_at": "zone-boundary point k = (0, 0, 0.5)", "conduction_bottom_at": "zone-boundary point k = (1, 0, −0.5)", "valence_spin_splitting_meV": 0, "valence_spin_splitting_coefficient_α_eV_Å": 0, "conduction_spin_splitting_meV": 0, "conduction_spin_splitting_coefficient_α_eV_Å": 0}, "structure": {"cell": {"a": 6.126, "b": 3.651, "c": 5.2, "beta": 105.74}, "sites": [["Na", "2a", 0, 0, 0], ["N", "2d", 0, 0.5, 0.5], ["N", "4i", 0.3941, 0, 0.2753]], "relaxed_in": "r²SCAN", "starting_structure": "a calculated one from the Materials Project"}, "ground_state": {"method": "r²SCAN", "program": "dft", "energy_above_hull_meV_per_atom": 0, "magnetic_order": "none"}, "notes_on_the_results": {"notes": ["Without the coupling, neither edge is a threefold level that lies clear of the other bands, so no split-off energy is given."]}, "run_times": {"this_property": ["r²SCAN+SOC single point with band energies (4 atoms, 192 k-points, with a search for the band edges over many further k-points): 8 s on 4 vCPUs (AMD EPYC)."]}}